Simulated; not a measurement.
{"formula": "Rb3CeBr6", "space_group": "P2_1/c", "property": "relaxed structure and formation energy", "method": {"name": "r²SCAN+U (U = 1 eV on Ce)", "program": "dft", "known_error": "On oxides and halides of Ce and uranium in our tests, it missed measured formation enthalpies by 0.04 eV per atom on average."}, "notes": ["A learned potential took the relaxation's first steps, and DFT finished it. No distortion of lower symmetry was looked for, except any that an order of spins or orbitals brings, so the crystal may be unstable against one.", "The hull is built from a list of measured and predicted phases of these elements, in the same method. Most of those were relaxed by a learned potential and then loosely by DFT, which in a few left the potential's cell as it was.", "The energies of the metals with a U, and of O₂, F₂ and Cl₂, each have a shift that is fitted to measured formation enthalpies.", "A label such as Rb1 counts that element's sites, in the structure's order.", "The formation energy is relative to bcc Rb, Ce's fitted energy and solid Br₂.", "Our list of phases has no other structure of this formula, so none was compared.", "The electrons with a U may settle in several states, and this is the lowest that a search found in this cell. The moment on Ce is the spin alone, without the orbital moment, which opposes the spin and is usually larger.", "In our tests on UO₂, CeO₂ and CeF₃, the gap in r²SCAN+U was about 1 to 3 eV too narrow (against the measured gaps in Chen and Kaltsoyannis, J. Phys. Chem. C 126, 11426, 2022; Lukens et al., Chemical Science, 2023; and Itoh et al., Journal of Luminescence, 2009).", "r²SCAN+U can choose the wrong magnetic order, or give one to a crystal that really has none."], "caution": "Some of these results are doubtful; see the notes after them.", "values": {"formation_energy_eV_per_atom": -2.12, "energy_above_hull_meV_per_atom": 18, "band_gap_eV": 2.15, "gap_is_direct": true, "least_direct_gap_eV": 2.15, "density_g_per_cm3": 3.54, "volume_Å3_per_atom": 41.14, "magnetic_order": "ferromagnetic", "kind_of_order_is_decided_in_this_method": false, "net_moment_μB_per_formula_unit": 1.0, "dimensions_of_bonding": 3, "is_polar": false, "nearest_neighbours_Å": {"Ce–Br": 2.92, "Rb–Br": 3.35}, "neighbours": {"Rb1": "6 Br (2 at 3.35, 2 at 3.38 and 2 at 3.43 Å) [RbBr₆ octahedron, angles 82 to 98°]", "Rb2": "7 Br at 3.44 to 3.97 Å [1 more Br at 4.44 Å]", "Ce": "6 Br (4 at 2.92 and 2 at 2.94 Å) [CeBr₆ octahedron]", "Br1": "1 Ce at 2.92 Å and 4 Rb at 3.35 to 3.97 Å", "Br2": "1 Ce at 2.94 Å and 3 Rb (1 at 3.43, 1 at 3.52 and 1 at 3.61 Å)", "Br3": "1 Ce at 2.92 Å and 3 Rb (1 at 3.38, 1 at 3.44 and 1 at 3.45 Å)"}, "lowest_mixture_of_other_formulas": [{"formula": "Rb2CeBr5", "space_group": "Pnma", "share_of_atoms": 0.8, "formation_energy_eV_per_atom": -2.176, "structure_is_from": "the Materials Project"}, {"formula": "RbBr", "space_group": "Fm-3m", "share_of_atoms": 0.2, "formation_energy_eV_per_atom": -1.989, "structure_is_from": "the Materials Project"}], "energy_above_that_mixture_meV_per_atom": 18}, "structure": {"cell": {"a": 8.083, "b": 8.772, "c": 13.874, "beta": 123.23}, "sites": [["Rb", "2a", 0, 0, 0], ["Rb", "4e", 0.2096, 0.0811, 0.7424], ["Ce", "2d", 0.5, 0, 0.5], ["Br", "4e", 0.1517, 0.1746, 0.4454], ["Br", "4e", 0.2585, 0.7215, 0.4223], ["Br", "4e", 0.4032, 0.0597, 0.2677]], "relaxed_in": "r²SCAN+U (U = 1 eV on Ce)", "before_relaxation": {"source": "a calculated one from the Alexandria database", "space_group": "P2_1/c", "cell": {"a": 8.235, "b": 8.796, "c": 14.259, "beta": 124.01}, "sites": [["Rb", "2a", 0, 0, 0], ["Rb", "4e", 0.2148, 0.0748, 0.7436], ["Ce", "2d", 0.5, 0, 0.5], ["Br", "4e", 0.1572, 0.178, 0.4437], ["Br", "4e", 0.256, 0.7243, 0.4232], ["Br", "4e", 0.4018, 0.0581, 0.2714]]}}, "notes_on_the_results": {"notes": ["The relaxed crystal is itself among the listed phases, one from Alexandria.", "The magnetic order is undecided, since the lowest states are too close to rank with confidence. The spins lie 8.1 Å or more apart and hardly couple, so they would be paramagnetic at all but the lowest temperatures.", "Occupations of the f shells' natural orbitals, out of 1 for each spin, with U = 1 eV on Ce: Ce, majority 1.00, 0.04, 0.03 × 2, 0.01 × 3 and minority 0.02 × 3, 0.01 × 3, 0.00.", "The band gap is direct, at the zone-boundary point k = (0, 0.5, 0). Both edges of the gap belong to the majority spin. The valence bands are as high at Γ, to within 0.01 eV. Here k is in the reciprocal axes of the conventional cell."]}, "run_times": {"relaxation_and_ground_state": ["The learned potential PET-MAD, first guess at the structure, which DFT may not use (20 atoms): 15 s on 4 vCPUs (AMD EPYC).", "r²SCAN+U single point, 7 runs (20 atoms): from 33 s (8 k-points, light settings) to 94 s (12 k-points, spin-polarised) on 4 vCPUs (Intel Xeon), summing to 7.8 min.", "r²SCAN+U single point, 6 runs (spin-polarised, light settings): from 15 s (20 atoms, 18 k-points) to 35 s (40 atoms, 9 k-points) on 16 vCPUs (AMD EPYC), summing to 2.3 min.", "r²SCAN+U search for the lowest filling of the orbitals, 2 runs (20 atoms, 4 k-points, spin-polarised, light settings): 87 s to 2.0 min each on 4 vCPUs (Intel Xeon).", "r²SCAN+U relaxation, 3 runs (20 atoms, spin-polarised): from 1.8 min (60 k-points, 2 steps) to 2.8 min (12 k-points, 11 steps) on 16 vCPUs (AMD EPYC), summing to 6.8 min.", "r²SCAN+U single point with band energies, 2 runs (20 atoms, 60 k-points, spin-polarised): 58 s (bands at 33 k-points) and 75 s (bands at 57 k-points) on 16 vCPUs (AMD EPYC).", "Together these used 3.8 vCPU-hours."]}}